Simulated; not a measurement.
{"molecule": "Au(PF3)", "what": "How (trifluorophosphine)gold ionises, takes up an electron and breaks into ions, in the gas", "formula": "AuF3P", "ligands": {"PF3": "trifluorophosphine"}, "about": "Each species is calculated as one molecule in vacuum, in its lowest form found. Molecules are chosen to fill series, and some have never been made.", "series": ["The ions of M(PF3), in the gas", "The ions of AuL (L neutral), in the gas", "Ions by the loss of PF3 from M(PF3), in the gas", "Ions by the loss of L from AuL (L neutral), in the gas"], "method": {"program": "PySCF 2.15.1, with density fitting. Our own code converges most of its orbitals, by direct minimisation, moves the atoms, and does some of its sums in a faster order.", "structures": "Relaxed in ωB97X-D3(BJ) and def2-TZVP (def2-SVP on C and H past 12 atoms), with core potentials beyond Kr, and with diffuse s and p functions for an anion. Differences of its forces gave the harmonic vibrations. Hirshfeld's charges and spins rest on spherical, spin-restricted Hartree–Fock atoms in their ground configurations, with fractional fillings.", "search": "A neutral's shapes, conformers and spins were searched with the learned potential OrbMol-v2, and then with DFT. Each ion was relaxed in its likely spins, first in def2-SVP, from the neutral's structure, from forms that the potential proposed and, with up to 8 atoms, from stretched and bent ones. It's the lowest form that any start reached, even if its bonds changed. Other isomers weren't searched for, and may lie lower.", "energies": "Differences of single points on those structures, with all electrons and scalar relativity (X2C), in x2c-TZVPPall with diffuse s, p and d functions (on H, x2c-TZVPall with a diffuse s). Each electronic state is the lowest found in ωB97X-D3(BJ), and the other methods start from it. Open shells are unrestricted, and so is a singlet where that was found to lower it. The main method is ωB97M-V, whose VV10 term is added after convergence, and B2GP-PLYP is a double hybrid. Each species has the spin that is lowest in ωB97M-V, unless all three other functionals put another lower. PBE0, and r²SCAN more so, tend to spread a hole or an extra electron too widely, which makes such ions too stable. An anion counts only if it holds its electron, in ωB97M-V and at its own structure, since the energy of one that doesn't depends on the basis.", "CCSD(T)": "On BHandHLYP's determinant of the same state, in x2c-QZVPPall with diffuse s to f functions (on H, x2c-TZVPPall with diffuse s and p). The empty orbitals are cut to the natural ones with fillings over about 10⁻⁴, and MP2 adds the rest. The valence is correlated, with the outer core of groups 1 to 12 and the filled d shell of groups 13 and 14. It isn't extrapolated to a complete basis.", "shared_terms": "Every method's value includes the same spin–orbit shift, from two-component X2C with Boettger's screening, in a split-valence basis, with 30% exact and 70% non-collinear Slater exchange, whose spin part is scaled where a transition metal's spin would otherwise change. In tests that scaling itself lowered a state by up to 0.14 eV (2% of an ionisation energy), and which states had it isn't recorded. The shift can also miss much of a degenerate level's lowering, which matters most in small radicals of heavy metals. Adiabatic values and thresholds are for 0 K, with the same unscaled zero-point energies. Vertical ones have none. An affinity is positive where the anion lies below the neutral.", "neutrals_whose_search_was_refined_in_PBE0-D3(BJ)_in_dft": ["PF3"]}, "checks_against_measurements": ["On 24 measured vertical ionisation energies of transition metals' compounds (d⁰ and d¹⁰ halides and oxides, metallocenes and two carbonyls), ωB97M-V is off by a mean of 0.22 eV (2.3%), which passes the limit of 5% that was set beforehand, as do its trends. It had no case like this one, so this counts as unchecked.", "On 23 measured adiabatic ionisation energies of transition metals' compounds (small oxides, carbonyls, Cp compounds and three monofluorides), ωB97M-V is off by a mean of 0.22 eV (2.9%), which passes the limit of 5% that was set beforehand, as do its trends. It had no case like this one, so this counts as unchecked.", "On 36 measured adiabatic electron affinities of transition metals' compounds (mostly oxides and carbonyls, with only two halides), ωB97M-V is off by a mean of 0.20 eV (9.8%), which passes the limit of 12% that was set beforehand, as do its trends. It had no case like this one, so this counts as unchecked.", "On 14 measured vertical detachment energies (two thirds of them of metal halides' closed-shell anions), ωB97M-V is off by a mean of 0.13 eV (2.7%), but that is too few to judge. It gave no value for 1 more. Its mean signed error is -2.0%, and its largest is 0.22 eV. Its differences between related molecules are 17% off, and 5 of the 5 that are clearly not zero have the right sign. The other methods' mean errors are PBE0-D3(BJ) 11.1% on 14, r²SCAN-D4 15.0% on 14, B2GP-PLYP-D3(BJ) 5.4% on 14, CCSD(T) 1.2% on 14.", "On 16 measured thresholds of dissociative ionisation (of halomethanes, three hydrides and three carbonyls), ωB97M-V is off by a mean of 0.25 eV (2.1%), which passes the limit of 3% that was set beforehand, as do its trends. It had no case like this one, so this counts as unchecked.", "Vertical affinities and the other thresholds have no check of their own."], "check_of_the_search": "120 of these molecules, of up to 25 atoms, were drawn at random and calculated again from other starts, with twice the search. Of 63 main-group ones, 59 kept their ionisation energies and adiabatic affinity within 0.05 eV (about 0.5% of an ionisation energy), and in 1 a value changed by over 0.2 eV or only one search found the ion. Of 57 with a transition metal, 54 kept their ionisation energies and adiabatic affinity within 0.05 eV (about 0.5% of an ionisation energy), and in none a value changed by over 0.2 eV or only one search found the ion.", "check_in_a_second_code": "Psi4 1.11 repeated ωB97M-V's single points for 56 small molecules drawn at random, from its own first guess and with no search for the electronic state. Of 99 adiabatic ionisation energies and affinities, 88 agree within 0.02 eV (about 0.2% of an ionisation energy, or 1% of an affinity), and 9 differ by over 0.1 eV. In 8 of those Psi4's total energies are the higher, as they would be if it stopped in a higher state. The median difference is 0.3 meV. ", "doubts": ["Some of these results are doubtful; see the notes after them."], "ionisation": {"vertical_ionisation_energy": {"eV": {"ωB97M-V": 7.31, "PBE0-D3(BJ)": 7.49, "r²SCAN-D4": 7.67, "B2GP-PLYP-D3(BJ)": 7.51, "CCSD(T)": 7.5}, "agreement": "They agree on its sign, and span 0.36 eV (5% of ωB97M-V's).", "of_which_eV": {"spin–orbit": 0.03}}, "adiabatic_ionisation_energy": {"eV": {"ωB97M-V": 7.12, "PBE0-D3(BJ)": 7.25, "r²SCAN-D4": 7.39, "B2GP-PLYP-D3(BJ)": 7.24, "CCSD(T)": 7.22}, "agreement": "They agree on its sign, and span 0.27 eV (4% of ωB97M-V's).", "of_which_eV": {"zero-point": 0.04, "spin–orbit": 0.03}}, "the_ion's_relaxation_from_the_neutral's_structure_in_ωB97M-V_eV": -0.23, "the_orbital_that_is_emptied_in_ωB97M-V": {"percent_on": {"Au 6s": 64, "P 3s": 16, "beyond the free atoms' filled and partly filled shells": 10}, "rms_radius_Å": 1.9, "without_that_electron_it_is_a": "singlet"}}, "attachment": {"vertical_electron_affinity": {"eV": {"ωB97M-V": 0.92, "PBE0-D3(BJ)": 0.99, "r²SCAN-D4": 1.02, "B2GP-PLYP-D3(BJ)": 1.06, "CCSD(T)": 1.1}, "agreement": "They agree on its sign, and span 0.18 eV (20% of ωB97M-V's).", "of_which_eV": {"spin–orbit": 0.05}}, "adiabatic_electron_affinity": {"eV": {"ωB97M-V": 1.9, "PBE0-D3(BJ)": 2.04, "r²SCAN-D4": 2.1, "B2GP-PLYP-D3(BJ)": 2.15, "CCSD(T)": 2.17}, "agreement": "They agree on its sign, and span 0.27 eV (14% of ωB97M-V's).", "of_which_eV": {"zero-point": 0.03, "spin–orbit": -0.02}}, "anion's_vertical_detachment_energy": {"eV": {"ωB97M-V": 2.47, "PBE0-D3(BJ)": 2.66, "r²SCAN-D4": 2.81, "B2GP-PLYP-D3(BJ)": 2.82, "CCSD(T)": 2.91}, "agreement": "They agree on its sign, and span 0.44 eV (18% of ωB97M-V's).", "of_which_eV": {"spin–orbit": 0.02}}, "the_ion's_relaxation_from_the_neutral's_structure_in_ωB97M-V_eV": -1.02, "the_extra_electron's_orbital_in_the_relaxed_anion_in_ωB97M-V": {"percent_on": {"Au 6s": 72, "P 3p": 11, "P 3s": 7, "F 2p": 5}, "rms_radius_Å": 2.1, "without_that_electron_it_is_a": "doublet"}}, "breaking": {"a_threshold_is": "The least energy that an electron has to bring, for two parts at rest in their lowest forms. An ion can appear later than that, since no barrier or rate of breaking is calculated, and attachment happens only at the molecule's resonances, which aren't calculated either. A negative threshold means that the step gives out energy. To break a bond into neutrals or an ion pair, an electron usually has to excite the molecule first, which can take several eV more than the energy given. Only the breaks that are listed were calculated, and another, such as one within a ligand or the loss of H2 or HX, may need less.", "breaks": [{"parts": [{"species": "Au", "name": "gold atom", "spins": {"Au": "doublet", "Au⁺": "singlet", "Au⁻": "singlet"}, "in_ωB97M-V_eV": {"adiabatic ionisation energy": 8.91, "adiabatic electron affinity": 1.87}}, {"species": "PF3", "name": "phosphorus trifluoride", "spins": {"PF3": "singlet", "PF3⁺": "doublet", "PF3⁻": "doublet"}, "in_ωB97M-V_eV": {"adiabatic ionisation energy": 11.4, "adiabatic electron affinity": -0.36}}], "thresholds": [{"bond dissociation energy at 0 K": "Au(PF3) → Au + PF3", "eV": {"ωB97M-V": 0.62, "PBE0-D3(BJ)": 0.81, "r²SCAN-D4": 1.15, "B2GP-PLYP-D3(BJ)": 0.79, "CCSD(T)": 0.75}, "agreement": "They agree on its sign, and span 0.53 eV (85% of ωB97M-V's).", "of_which_eV": {"zero-point": -0.03, "spin–orbit": 0.08}}, {"dissociative ionisation": "e⁻ + Au(PF3) → Au⁺ + PF3 + 2 e⁻", "eV": {"ωB97M-V": 9.53, "PBE0-D3(BJ)": 10.09, "r²SCAN-D4": 10.75, "B2GP-PLYP-D3(BJ)": 10.03, "CCSD(T)": 9.91}, "agreement": "They agree on its sign, and span 1.22 eV (13% of ωB97M-V's).", "of_which_eV": {"zero-point": -0.03, "spin–orbit": 0.11}, "dissociation_energy_of_Au(PF3)⁺_into_these_in_ωB97M-V_eV": 2.41}, {"dissociative ionisation": "e⁻ + Au(PF3) → Au + PF3⁺ + 2 e⁻", "eV": {"ωB97M-V": 12.02, "PBE0-D3(BJ)": 12.0, "r²SCAN-D4": 12.17, "B2GP-PLYP-D3(BJ)": 12.05, "CCSD(T)": 12.09}, "agreement": "They agree on its sign, and span 0.17 eV (1% of ωB97M-V's).", "of_which_eV": {"zero-point": 0.0, "spin–orbit": 0.08}, "dissociation_energy_of_Au(PF3)⁺_into_these_in_ωB97M-V_eV": 4.9}, {"dissociative attachment": "e⁻ + Au(PF3) → Au⁻ + PF3", "eV": {"ωB97M-V": -1.25, "PBE0-D3(BJ)": -1.24, "r²SCAN-D4": -1.11, "B2GP-PLYP-D3(BJ)": -1.35, "CCSD(T)": -1.53}, "agreement": "They agree on its sign, and span 0.42 eV (34% of ωB97M-V's).", "of_which_eV": {"zero-point": -0.03, "spin–orbit": 0.06}, "dissociation_energy_of_Au(PF3)⁻_into_these_in_ωB97M-V_eV": 0.65}, {"dissociative attachment": "e⁻ + Au(PF3) → Au + PF3⁻", "eV": {"ωB97M-V": 0.98, "PBE0-D3(BJ)": 1.02, "r²SCAN-D4": 1.32, "B2GP-PLYP-D3(BJ)": 1.13, "CCSD(T)": 1.2}, "agreement": "They agree on its sign, and span 0.34 eV (35% of ωB97M-V's).", "of_which_eV": {"zero-point": -0.11, "spin–orbit": 0.08}, "dissociation_energy_of_Au(PF3)⁻_into_these_in_ωB97M-V_eV": 2.88}, {"ion pair": "e⁻ + Au(PF3) → Au⁺ + PF3⁻ + e⁻", "eV": {"ωB97M-V": 9.89, "PBE0-D3(BJ)": 10.3, "r²SCAN-D4": 10.92, "B2GP-PLYP-D3(BJ)": 10.37, "CCSD(T)": 10.36}, "agreement": "They agree on its sign, and span 1.03 eV (10% of ωB97M-V's).", "of_which_eV": {"zero-point": -0.11, "spin–orbit": 0.11}}]}], "notes": ["In ωB97M-V the lowest dissociative ionisation here is e⁻ + Au(PF3) → Au⁺ + PF3 + 2 e⁻, at 9.53 eV. It's the lowest in the other methods too.", "In ωB97M-V the lowest dissociative attachment here is e⁻ + Au(PF3) → Au⁻ + PF3, at -1.25 eV. It's the lowest in the other methods too."]}, "structures": [{"species": "Au(PF3)", "spin": "doublet", "⟨S²⟩_in_ωB97M-V": 0.75, "starts_relaxed": {"by the learned potential": 32, "by DFT": 5}, "in_ωB97X-D3(BJ)": {"parts": [{"part": "Au", "count": 1, "Hirshfeld_charge_e": -0.1, "Hirshfeld_spin": 0.85}, {"part": "PF3", "count": 1, "distances_Å": {"Au–P": 2.29}, "Hirshfeld_charge_e": 0.09, "Hirshfeld_spin": 0.15}], "zero_point_energy_eV": 0.262, "harmonic_wavenumbers_cm⁻¹": "66 70 176 343 344 501 904 912 913", "atoms_Å": "Au 0.000 0.000 0.000; F -0.086 1.990 -2.665; P 0.871 1.408 -1.581; F 2.003 0.875 -2.512; F 1.544 2.734 -1.111"}}, {"species": "Au(PF3)⁺", "spin": "singlet", "starts_relaxed": {"by the learned potential": 14, "by DFT": 3}, "in_ωB97X-D3(BJ)": {"parts": [{"part": "Au", "count": 1, "Hirshfeld_charge_e": 0.56}, {"part": "PF3", "count": 1, "distances_Å": {"Au–P": 2.22}, "Hirshfeld_charge_e": 0.44}], "zero_point_energy_eV": 0.304, "harmonic_wavenumbers_cm⁻¹": "176 176 225 367 367 532 971 1043 1044", "atoms_Å": "Au 0.000 0.000 0.000; F -0.196 1.882 -2.546; P 0.825 1.362 -1.547; F 1.909 0.749 -2.419; F 1.470 2.625 -0.997"}}, {"species": "Au(PF3)⁻", "spin": "singlet", "spins_relaxed": ["singlet", "triplet"], "starts_relaxed": {"by the learned potential": 20, "by DFT": 7}, "in_ωB97X-D3(BJ)": {"parts": [{"part": "Au", "count": 1, "Hirshfeld_charge_e": -0.57}, {"part": "PF3", "count": 1, "distances_Å": {"Au–P": 2.569}, "Hirshfeld_charge_e": -0.43}], "zero_point_energy_eV": 0.233, "harmonic_wavenumbers_cm⁻¹": "114 133 137 341 355 470 598 797 808", "atoms_Å": "Au 0.000 0.000 0.000; F 0.370 0.606 -2.937; P 1.087 1.475 -1.800; F 1.804 2.440 -2.974; F -0.060 2.572 -1.586"}}], "notes_on_the_results": {"doubts": ["ωB97M-V is 0.47 eV from CCSD(T) for e⁻ + Au(PF3) → Au⁺ + PF3⁻ + e⁻ (and over 0.35 eV for the anion's vertical detachment energy and 1 more threshold), so the main value is unsure."]}, "run_times": ["search over shapes, conformers and spins, with the learned potential OrbMol-v2 (5 atoms): 18 s on 4 vCPUs (AMD EPYC).", "ωB97X-D3(BJ) relaxations of a neutral species, with its vibrations, and its single points in four functionals and with spin–orbit coupling, and its ions at that structure, its Hartree–Fock orbitals and its dipole in small fields, in PySCF (5 atoms): 450 s on 8 vCPUs (AMD EPYC).", "CCSD(T) in a quadruple-zeta basis, in PySCF, 6 runs (5 atoms): 258 to 1,882 s each on 16 vCPUs (AMD EPYC).", "search over the ions' shapes, conformers and spins, with the learned potential OrbMol-v2, 2 runs (4 to 5 atoms): 19 to 22 s each on 4 vCPUs (AMD EPYC).", "ωB97X-D3(BJ) relaxations of a cation, with its vibrations, and its single points in four functionals and with spin–orbit coupling, in PySCF (5 atoms): 173 s on 8 vCPUs (AMD EPYC).", "ωB97X-D3(BJ) relaxations of an anion, with its vibrations, and its single points in four functionals and with spin–orbit coupling, in PySCF (5 atoms): 469 s on 8 vCPUs (Intel Xeon).", "ωB97X-D3(BJ) relaxations of a neutral species, with its vibrations, and its single points in four functionals and with spin–orbit coupling, and its ions at that structure, its Hartree–Fock orbitals and its dipole in small fields, in PySCF, 2 runs (1 to 4 atoms): 63 to 77 s each on 4 vCPUs (AMD EPYC).", "CCSD(T) in a quadruple-zeta basis, in PySCF, 3 runs (1 atoms): 39 to 85 s each on 4 vCPUs (AMD EPYC).", "ωB97X-D3(BJ) relaxations of a cation, with its vibrations, and its single points in four functionals and with spin–orbit coupling, in PySCF, 2 runs (1 to 4 atoms): 55 to 135 s each on 4 vCPUs (AMD EPYC).", "ωB97X-D3(BJ) relaxations of an anion, with its vibrations, and its single points in four functionals and with spin–orbit coupling, in PySCF, 2 runs (1 to 4 atoms): 75 to 226 s each on 4 vCPUs (AMD EPYC).", "CCSD(T) in a quadruple-zeta basis, in PySCF, 3 runs (4 atoms): 95 to 229 s each on 8 vCPUs (AMD EPYC)."]}